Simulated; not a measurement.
{"formula": "Y2RuAg", "space_group": "P4/mmm", "property": "orbital make-up of the electronic states", "method": {"name": "r²SCAN, with Löwdin's projections of the states", "program": "our DFT code", "known_error": "In our tests on 61 crystals, our DFT code and VASP agreed within 0.05 eV on a centre and 1 point on a share nine times in ten, but another choice of orbitals often changes a share by 10 to 60% of itself, and typically moves a centre by 0.1 eV, or by 0.3 for an early metal's d and 0.7 for a metal's p."}, "notes": ["Our DFT code projects the states on free atoms' orbitals, made orthogonal by Löwdin's method, and our own script averages over energy, so counts and shares are approximate.", "A shell's centre is the mean energy of the middle 80% of its filled states, over all its element's atoms, and its marks are the means around their 10% and 90% points. Its count includes its share of the bonds, so a formally empty shell has one too.", "Energies are from the Fermi level, and states are counted down to −12 eV, or −17 for Y 4d. A shell may have gaps between its marks, so its centre is a mean and needn't be a level. Weight in a distant band can pull a mark far out, and the centre too.", "Densities of states are of both spins, and are converged to about 5%, except beside narrow peaks and in dips. Those at the Fermi level are averaged over about 0.1 eV, so beside a steep edge they take in its tail.", "The rest of the states lies in shells that aren't named, such as most elements' outer s, or in no orbital, as between the atoms. Most metals' empty p shells aren't projected on, so their neighbours' counts and shares take in part of that weight.", "The d shell of Y is wide enough to take in part of the neighbours' states, so its weight in the filled states and at the Fermi level can be too high."], "structure": {"cell": {"a": 4.933, "c": 3.52}, "sites": [["Y", "2e", 0, 0.5, 0.5], ["Ru", "1a", 0, 0, 0], ["Ag", "1c", 0.5, 0.5, 0]], "relaxed_in": "r²SCAN", "starting_structure": "a calculated one from the Open Quantum Materials Database"}, "values": {"filled_shells": {"Y 4d": {"electrons_per_atom": 2.1, "centre_eV": -1.9, "lower_mark_eV": -4.6, "upper_mark_eV": -0.4}, "Ru 4d": {"electrons_per_atom": 7.5, "centre_eV": -1.54, "lower_mark_eV": -2.5, "upper_mark_eV": -0.8}, "Ag 4d": {"electrons_per_atom": 9.7, "centre_eV": -5.54, "lower_mark_eV": -5.8, "upper_mark_eV": -5.2}}, "states_at_the_fermi_level_per_eV_per_atom": 0.51, "mean_states_per_eV_per_atom_in_ranges_from_the_fermi_level": {"−1.5 to 0 eV": 1.07, "−0.3 to 0 eV": 0.56, "0 to 0.3 eV": 0.53, "0 to 1.5 eV": 0.66}, "shares_at_the_fermi_level_percent": {"Y 4d": 52, "Ru 4d": 20, "Ag 4d": 3, "the rest": 25}, "states_at_the_fermi_level_per_eV_per_atom_of_its_element": {"Y 4d": 0.53, "Ru 4d": 0.41, "Ag 4d": 0.061}}, "ground_state": {"method": "r²SCAN", "program": "our DFT code", "energy_above_hull_meV_per_atom": 81, "magnetic_order": "none"}, "notes_on_the_results": {"notes": ["Within 1.5 eV of the Fermi level the density of states, per eV and atom and averaged over about 0.1 eV, is highest (2.14) at −1.25 eV. It stays above half of that from −2.28 to −0.83 eV, which reaches beyond those 1.5 eV. Within 1.5 eV of the Fermi level it is lowest (0.41) at −0.60 eV.", "The remaining notes are on the crystal's structure and ground state.", "The crystal lies 81 meV per atom above another structure of this formula, one from OQMD in space group P4/mmm too but with its atoms arranged differently."]}, "run_times": {"this_property": ["Our DFT code, r²SCAN single point with density of states (4 atoms, 490 k-points, 3,211-point k-mesh for the density of states): 34 s on 4 vCPUs (Intel Xeon)."]}}